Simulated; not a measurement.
{"material": "amorphous SiO₂/largely crystalline HfO₂ with an oxide layer of 75% Y and 25% La", "family": "dipole layers between amorphous silica and largely crystalline hafnia", "design": {"dopant": "Y", "codopant": "La", "share": 25}, "added_cations_1e14_per_cm2": {"La": 1.81, "Y": 5.44}, "method": "Learned potentials made this structure. NEP89 quenched the two films, and PET-MAD relaxed them, and then, with every mass set to 25 u, melted the middle of the stack at 5000 K, held it at 3200 K for 4.5 ps, cooled it to 1400 K in 9 ps and then to 100 K, and relaxed it. r²SCAN at 500 eV (PAW, Γ point, dipole correction) then relaxed it for up to 12 steps, towards 0.12 eV/Å. Atoms tagged 0 stayed where the potentials put them, and those tagged 2 moved as one body. The undoped stacks' and crystalline oxides' values were calculated beforehand in the DFT code, with the same PAW files. A threshold shift is the vacuum step of a blank, which is the same stack with a layer of HfO₂, less this stack's.", "check_against_measurements": "This method missed its check: for six elements, differences between mean shifts were 0.32 V off, where 0.25 was allowed and predicting no change gives 0.44. That supports a large change's direction, and not its size. The other quantities are unchecked. Measured with Y alone, in other stacks: −0.14 V for 0.1 nm of its oxide, and −0.22 V for 0.7 nm (Zheng et al., IEEE Transactions on Electron Devices, 2022).", "limits": "There is no silicon channel, gate metal or fixed charge, and the layer was put at the interface by hand. The potentials have no explicit long-range electrostatics. PET-MAD's energies favour large dipoles more than r²SCAN's do, so it probably exaggerates differences between layers. The slab's free faces can set its gap. The melt's height is fixed by an assumed volume for each oxide, which the added thickness mostly repeats.", "note": "This is one small glass. Its step scatters from glass to glass by 0.6 to 1.2 V, depending on the layer, so only the mean of many is a prediction. A state's shares are as the DFT code divides it among the atoms, and another division would give other shares.", "zero_of_the_shifts": "The blank only adds HfO₂ to HfO₂, which should shift nothing, yet its vacuum step lies 0.26 ± 0.05 V from that of the stack with no layer, for an unknown cause. So the zero of these shifts is unsure by about that much, and those from the blank were mostly more negative than the measured ones.", "threshold_shift_of_all_cells_V": {"mean": -0.357, "standard_error": 0.072, "cells": 128, "mean_from_the_stack_with_no_layer": -0.092}, "r2SCAN": {"vacuum_step_hafnia_less_silica_eV": -0.473, "slab_gap_eV": 4.078, "highest_filled_state_shares": {"O": 0.95, "Si": 0.0, "Hf": 0.05, "Y": 0.0, "La": 0.0}, "lowest_empty_state_shares": {"O": 0.62, "Si": 0.26, "Hf": 0.04, "Y": 0.04, "La": 0.04}, "threshold_shift_V": -0.698, "largest_force_left_eV_per_angstrom": 0.07, "dopants": {"La": {"effective_coordination_number": 5.33, "oxygen_bond_angstrom": 2.432, "share_of_its_oxygens_on_Si": 0.5, "share_of_its_oxygens_on_Hf": 0.4}, "Y": {"effective_coordination_number": 5.37, "oxygen_bond_angstrom": 2.251, "share_of_its_oxygens_on_Si": 0.44, "share_of_its_oxygens_on_Hf": 0.52}}, "Si_O_Si_bridges": 42, "oxygens_on_one_Si": 12, "O_O_bonds": 0}, "structure_from_the_learned_potentials": {"cell_angstrom": [10.5, 10.5, 29.0], "elements": "O O O O O Si Si O O O O O O O Si O O Si O O O Si Si Si Si O O Si O O O Si O Si O O O O O O O Si O O O Si O Si O O Si Si O O Si O Si O O Si Si O O O Si O Si O O Si O Si Hf Hf Hf Hf Hf O O O O Hf O O Hf O Hf Hf Hf O O O O Hf O Hf O O O O O O O O O O O O O O O Hf Hf O Hf O Hf O O O Hf O Hf O O O O Hf O Hf O Hf Hf Hf O O O O O O O O O Hf O Y O O O Y Y O O Y O Y O O O Y La La O O", "tags": "11101111001111100001111010001011000001101101100001000001001011000110000121212121212221212211122211122221221121121221221211112211111121221221221111111111111111111111", "positions_angstrom": [[5.113, 8.978, 11.867], [3.026, 7.851, 10.535], [2.058, 4.734, 9.963], [6.349, 4.383, 5.629], [7.011, 8.952, 9.178], [3.703, 8.159, 12.017], [1.616, 4.611, 11.526], [5.599, 5.382, 11.356], [3.03, 7.819, 5.982], [0.044, 4.913, 8.36], [2.511, 9.162, 12.633], [8.47, 2.51, 12.027], [9.352, 10.368, 10.087], [8.211, 4.969, 10.862], [6.483, 9.256, 12.721], [4.617, 9.996, 6.15], [5.6, 1.878, 5.636], [1.66, 4.864, 8.416], [2.139, 3.711, 7.384], [6.737, 4.687, 14.255], [7.802, 8.849, 11.684], [9.125, 3.626, 11.11], [2.522, 8.921, 9.367], [7.954, 4.515, 5.894], [6.674, 5.072, 10.213], [3.749, 8.804, 8.331], [10.024, 2.492, 7.315], [2.183, 3.877, 5.763], [6.498, 3.493, 9.644], [4.959, 3.397, 7.709], [3.449, 1.032, 12.201], [2.192, 0.09, 11.897], [3.728, 3.622, 5.333], [8.817, 10.15, 6.03], [9.662, 0.844, 5.298], [1.021, 2.878, 5.168], [1.15, 9.013, 8.328], [5.197, 2.883, 12.627], [6.57, 6.321, 9.116], [2.187, 6.271, 7.821], [0.885, 0.778, 12.521], [3.995, 2.444, 11.669], [5.723, 0.973, 8.108], [9.545, 8.138, 9.539], [2.155, 10.254, 10.279], [6.803, 7.678, 8.181], [1.872, 5.429, 5.354], [10.202, 9.527, 8.812], [5.679, 7.827, 7.012], [6.896, 0.288, 12.985], [5.149, 3.364, 6.081], [10.038, 2.383, 5.687], [9.385, 9.998, 7.531], [8.171, 4.303, 7.509], [5.798, 0.552, 6.526], [4.318, 2.234, 10.084], [9.48, 3.697, 8.257], [8.848, 3.365, 5.148], [8.511, 4.982, 17.32], [4.233, 8.568, 6.817], [8.302, 8.995, 10.158], [9.323, 2.961, 9.651], [7.244, 10.468, 6.146], [8.555, 5.945, 5.377], [9.135, 7.288, 6.096], [2.827, 3.579, 12.064], [5.442, 2.464, 8.919], [8.223, 7.359, 7.455], [0.26, 7.228, 6.274], [1.817, 6.752, 6.31], [8.934, 8.699, 5.295], [9.907, 5.052, 16.439], [0.937, 1.362, 23.416], [4.6, 4.776, 19.641], [3.531, 3.113, 22.331], [10.418, 8.51, 19.465], [8.78, 6.612, 22.308], [3.739, 3.083, 20.297], [2.415, 4.861, 22.036], [6.549, 8.07, 19.278], [7.66, 4.863, 22.023], [3.471, 3.356, 16.928], [4.902, 3.117, 23.805], [7.344, 10.107, 23.841], [6.196, 1.361, 23.427], [9.026, 10.025, 20.205], [3.532, 6.614, 22.329], [6.616, 4.634, 16.253], [8.778, 10.112, 22.307], [2.088, 3.11, 23.852], [8.912, 6.365, 20.06], [0.483, 5.281, 17.653], [0.433, 0.896, 16.151], [6.197, 4.862, 23.425], [10.146, 3.112, 23.783], [0.941, 4.86, 23.418], [0.993, 6.728, 19.694], [0.819, 10.383, 19.112], [3.484, 10.093, 20.228], [4.941, 1.369, 21.846], [4.942, 8.363, 21.844], [7.345, 6.613, 23.839], [2.087, 6.613, 23.845], [3.129, 4.883, 18.226], [7.661, 8.362, 22.02], [10.188, 1.366, 21.826], [5.021, 2.862, 18.114], [9.056, 3.276, 20.231], [10.189, 8.366, 21.828], [2.962, 1.325, 17.801], [2.508, 6.642, 15.919], [6.198, 8.36, 23.423], [7.64, 6.611, 18.51], [7.345, 3.114, 23.841], [0.94, 8.364, 23.416], [3.91, 6.618, 20.191], [3.53, 10.116, 22.328], [4.901, 10.116, 23.8], [2.817, 9.486, 15.669], [2.086, 10.113, 23.849], [1.753, 10.304, 17.121], [9.86, 6.355, 15.455], [4.24, 1.34, 19.352], [1.03, 8.407, 17.644], [10.147, 6.614, 23.782], [4.901, 6.614, 23.804], [0.94, 3.084, 19.399], [4.668, 8.534, 19.678], [7.257, 2.704, 15.951], [2.134, 6.695, 17.905], [6.188, 5.207, 18.572], [10.413, 4.77, 19.734], [8.778, 3.113, 22.308], [10.235, 1.552, 19.737], [2.413, 1.365, 22.033], [10.189, 4.861, 21.83], [5.555, 10.431, 18.849], [2.416, 8.366, 22.035], [4.939, 4.867, 21.845], [8.888, 1.415, 18.27], [10.145, 10.118, 23.782], [7.66, 1.362, 22.03], [3.794, 7.983, 17.959], [8.882, 1.521, 16.271], [8.934, 8.207, 18.028], [7.621, 10.037, 18.529], [6.816, 6.813, 16.476], [6.539, 8.401, 14.083], [7.958, 10.243, 16.326], [8.376, 8.202, 15.472], [4.797, 5.003, 13.276], [3.887, 7.106, 13.232], [1.598, 5.871, 12.479], [7.103, 2.468, 13.675], [4.658, 4.613, 15.854], [9.257, 0.101, 12.633], [9.787, 8.879, 13.922], [2.61, 2.825, 15.259], [0.152, 3.881, 11.715], [0.832, 2.322, 14.355], [1.18, 7.437, 14.182], [4.49, 7.95, 15.698], [9.157, 1.476, 14.261], [10.086, 3.611, 15.708]]}, "structure_after_r2SCAN": {"cell_angstrom": [10.5, 10.5, 29.0], "elements": "O O O O O Si Si O O O O O O O Si O O Si O O O Si Si Si Si O O Si O O O Si O Si O O O O O O O Si O O O Si O Si O O Si Si O O Si O Si O O Si Si O O O Si O Si O O Si O Si Hf Hf Hf Hf Hf O O O O Hf O O Hf O Hf Hf Hf O O O O Hf O Hf O O O O O O O O O O O O O O O Hf Hf O Hf O Hf O O O Hf O Hf O O O O Hf O Hf O Hf Hf Hf O O O O O O O O O Hf O Y O O O Y Y O O Y O Y O O O Y La La O O", "tags": "11101111001111100001111010001011000001101101100001000001001011000110000121212121212221212211122211122221221121121221221211112211111121221221221111111111111111111111", "positions_angstrom": [[5.09, 8.981, 11.738], [2.986, 7.811, 10.483], [2.063, 4.707, 9.95], [6.349, 4.383, 5.629], [7.025, 8.973, 9.136], [3.699, 8.141, 11.94], [1.6, 4.59, 11.504], [5.578, 5.367, 11.334], [3.03, 7.819, 5.982], [0.044, 4.913, 8.36], [2.507, 9.139, 12.555], [8.4, 2.524, 11.93], [9.347, 10.36, 10.066], [8.212, 4.998, 10.808], [6.453, 9.275, 12.6], [4.617, 9.996, 6.15], [5.6, 1.878, 5.636], [1.66, 4.864, 8.416], [2.139, 3.711, 7.384], [6.756, 4.675, 14.165], [7.784, 8.806, 11.63], [9.1, 3.647, 11.08], [2.515, 8.914, 9.347], [7.954, 4.515, 5.894], [6.657, 5.077, 10.201], [3.749, 8.804, 8.331], [10.024, 2.492, 7.315], [2.183, 3.877, 5.763], [6.504, 3.495, 9.624], [4.959, 3.397, 7.709], [3.468, 0.992, 12.183], [2.201, 0.078, 11.848], [3.728, 3.622, 5.333], [8.817, 10.15, 6.03], [9.662, 0.844, 5.298], [1.021, 2.878, 5.168], [1.15, 9.013, 8.328], [5.145, 2.896, 12.608], [6.558, 6.334, 9.111], [2.187, 6.271, 7.821], [0.879, 0.772, 12.413], [3.962, 2.423, 11.651], [5.723, 0.973, 8.108], [9.556, 8.126, 9.527], [2.179, 10.261, 10.232], [6.803, 7.678, 8.181], [1.872, 5.429, 5.354], [10.202, 9.527, 8.812], [5.679, 7.827, 7.012], [6.871, 0.306, 12.829], [5.149, 3.364, 6.081], [10.038, 2.383, 5.687], [9.385, 9.998, 7.531], [8.171, 4.303, 7.509], [5.798, 0.552, 6.526], [4.309, 2.235, 10.069], [9.48, 3.697, 8.257], [8.848, 3.365, 5.148], [8.542, 4.992, 17.192], [4.233, 8.568, 6.817], [8.306, 8.981, 10.125], [9.348, 2.958, 9.642], [7.244, 10.468, 6.146], [8.555, 5.945, 5.377], [9.135, 7.288, 6.096], [2.738, 3.488, 12.026], [5.443, 2.463, 8.918], [8.223, 7.359, 7.455], [0.26, 7.228, 6.274], [1.817, 6.752, 6.31], [8.934, 8.699, 5.295], [9.91, 5.078, 16.263], [0.88, 1.414, 23.163], [4.576, 4.815, 19.417], [3.475, 3.165, 22.078], [10.369, 8.535, 19.235], [8.723, 6.664, 22.054], [3.671, 3.14, 20.049], [2.358, 4.913, 21.782], [6.511, 8.128, 19.024], [7.603, 4.915, 21.77], [3.434, 3.364, 16.746], [4.845, 3.169, 23.551], [7.288, 10.159, 23.588], [6.14, 1.413, 23.174], [8.993, 10.054, 19.964], [3.476, 6.666, 22.075], [6.608, 4.579, 16.167], [8.721, 10.164, 22.054], [2.032, 3.162, 23.599], [8.874, 6.454, 19.835], [0.511, 5.336, 17.441], [0.467, 0.944, 15.976], [6.14, 4.914, 23.171], [10.09, 3.164, 23.53], [0.884, 4.912, 23.165], [0.952, 6.772, 19.496], [0.79, 10.419, 18.888], [3.434, 10.159, 19.979], [4.885, 1.421, 21.592], [4.885, 8.415, 21.591], [7.289, 6.664, 23.586], [2.03, 6.665, 23.591], [3.126, 4.926, 18.002], [7.604, 8.414, 21.767], [10.132, 1.418, 21.573], [5.029, 2.937, 17.925], [9.007, 3.318, 19.979], [10.133, 8.418, 21.575], [2.984, 1.353, 17.584], [2.555, 6.647, 15.778], [6.141, 8.412, 23.17], [7.605, 6.673, 18.286], [7.288, 3.166, 23.588], [0.884, 8.415, 23.162], [3.85, 6.675, 19.91], [3.473, 10.168, 22.074], [4.844, 10.168, 23.546], [2.761, 9.491, 15.444], [2.029, 10.165, 23.595], [1.759, 10.322, 16.935], [9.845, 6.372, 15.277], [4.242, 1.393, 19.17], [0.996, 8.426, 17.422], [10.091, 6.666, 23.529], [4.844, 6.666, 23.551], [0.9, 3.141, 19.156], [4.647, 8.609, 19.46], [7.265, 2.68, 15.83], [2.151, 6.749, 17.764], [6.182, 5.245, 18.374], [10.34, 4.81, 19.479], [8.721, 3.165, 22.055], [10.225, 1.594, 19.51], [2.357, 1.417, 21.78], [10.132, 4.913, 21.577], [5.555, 10.492, 18.681], [2.359, 8.418, 21.781], [4.883, 4.919, 21.592], [8.864, 1.45, 18.078], [10.088, 10.17, 23.528], [7.604, 1.414, 21.776], [3.734, 8.136, 17.754], [8.927, 1.524, 16.096], [8.901, 8.245, 17.774], [7.6, 10.083, 18.302], [6.813, 6.8, 16.288], [6.502, 8.443, 13.97], [7.974, 10.27, 16.114], [8.369, 8.198, 15.309], [4.774, 4.991, 13.292], [3.915, 7.11, 13.153], [1.634, 5.857, 12.438], [7.076, 2.468, 13.589], [4.666, 4.582, 15.676], [9.246, 0.11, 12.541], [9.788, 8.917, 13.804], [2.614, 2.891, 15.045], [0.117, 3.893, 11.716], [0.83, 2.399, 14.151], [1.187, 7.489, 14.114], [4.499, 8.0, 15.531], [9.17, 1.53, 14.095], [10.084, 3.643, 15.531]]}, "run_times": ["melt and quench of 2 cells with the learned potential PET-MAD, 64 runs (164 atoms): 2,254 to 5,238 s each on 4 vCPUs (AMD EPYC, Intel Xeon).", "r²SCAN relaxation, 128 runs (164 atoms): 128 to 759 s each on 16 vCPUs (AMD EPYC, Intel Xeon).", "HSE06 single point, 4 runs (164 atoms): 476 to 512 s each on 16 vCPUs (AMD EPYC)."]}